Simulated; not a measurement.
{"material": "amorphous SiO₂/largely crystalline HfO₂ with an oxide layer of 50% Al and 50% Dy, at 3.6×10¹⁴ cations/cm²", "family": "thinner and thicker dipole layers between amorphous silica and largely crystalline hafnia", "design": {"dopant": "Al", "codopant": "Dy", "share": 50, "cations": 4}, "added_cations_1e14_per_cm2": {"Al": 1.81, "Dy": 1.81}, "method": "Learned potentials made this structure. NEP89 quenched the two films, and PET-MAD relaxed them, and then, with every mass set to 25 u, melted the middle of the stack at 5000 K, held it at 3200 K for 4.5 ps, cooled it to 1400 K in 9 ps and then to 100 K, and relaxed it. r²SCAN in our DFT code at 500 eV (PAW, Γ point, dipole correction) then relaxed it for up to 12 steps, towards 0.12 eV/Å. Atoms tagged 0 stayed where the potentials put them, and those tagged 2 moved as one body. The undoped stacks' and crystalline oxides' values were calculated beforehand in our DFT code, with the same PAW files. A threshold shift is the vacuum step of a blank, which is the same stack with a layer of HfO₂, less this stack's. The learned potential is poor for open 4f shells, so it melted Y in place of Dy, and only the DFT relaxation tells the two apart. There Dy is trivalent, with its 4f electrons held in the core, so their levels are left out of the gap. The blank's layer has as many cations as this one. What HSE06 adds to the blank is taken from a blank with eight. No cell was tested for whether bonds still join the silica to the hafnia.", "check_against_measurements": "At this dose the method failed its check. With La, Al and Y, mean shifts from the blank were 0.165 V off, where predicting no shift gives 0.166, though the three came out in the measured order. From the stack with no layer, which wasn't the check's zero, they were 0.05 V off. The measured values were interpolated or scaled from other doses, and the other elements and quantities are unchecked at this one. Measured with Al alone, in other stacks: +40 mV for each 10¹⁴/cm² (Suarez-Segovia et al., IEEE Electron Device Letters), and +0.12 V for 0.56 nm of its oxide (Zheng et al., IEEE Transactions on Electron Devices, 2022). Measured with Dy alone, in other stacks: about −0.25 V from a 1 nm cap, of which an unknown share reached the interface (Van Elshocht et al., Journal of Vacuum Science and Technology B 27, 209, 2009).", "limits": "There is no silicon channel, gate metal or fixed charge, and the layer was put at the interface by hand. The potentials have no explicit long-range electrostatics. PET-MAD's energies favour large dipoles more than r²SCAN's do, so it probably exaggerates differences between layers. The slab's free faces can set its gap. The melt's height is fixed by an assumed volume for each oxide, which the added thickness mostly repeats.", "note": "This is one small glass. Its step scatters from glass to glass by 0.6 to 1.2 V, depending on the layer, so only the mean of many is a prediction. A state's shares are as our DFT code divides it among the atoms, and another division would give other shares.", "caution": "Some of these results are doubtful; see the notes after them.", "zero_of_the_shifts": "The blank only adds HfO₂ to HfO₂, which should shift nothing, yet its vacuum step lies 0.21 ± 0.05 V from that of the stack with no layer, for an unknown cause. So the zero of these shifts is unsure by about that much, and those from the blank were mostly more negative than the measured ones. This layer's mean shift is negative from the blank and positive from the stack with no layer, so the calculation doesn't show which way it moves a threshold.", "threshold_shift_of_all_cells_V": {"mean": -0.112, "standard_error": 0.088, "cells": 124, "mean_from_the_stack_with_no_layer": 0.103}, "r2SCAN": {"vacuum_step_hafnia_less_silica_eV": -1.519, "slab_gap_eV": 4.296, "highest_filled_state_shares": {"Si": 0.03, "O": 0.95, "Hf": 0.0, "Dy": 0.02, "Al": 0.0}, "lowest_empty_state_shares": {"Si": 0.0, "O": 0.41, "Hf": 0.58, "Dy": 0.0, "Al": 0.0}, "threshold_shift_V": -0.058, "largest_force_left_eV_per_angstrom": 0.342, "dopants": {"Al": {"effective_coordination_number": 4.33, "oxygen_bond_angstrom": 1.797, "share_of_its_oxygens_on_Si": 0.44, "share_of_its_oxygens_on_Hf": 0.78}, "Dy": {"effective_coordination_number": 4.76, "oxygen_bond_angstrom": 2.217, "share_of_its_oxygens_on_Si": 0.8, "share_of_its_oxygens_on_Hf": 0.3}}, "Si_O_Si_bridges": 39, "oxygens_on_one_Si": 19, "O_O_bonds": 0}, "structure_from_the_learned_potentials": {"cell_angstrom": [10.5, 10.5, 28.0], "elements": "Si O O O O Si O Si O O O O O O O O Si O O O O Si Si O Si Si Si Si O O O O O O O O O Si O O O Si Si O O O Si O Si Si Si Si O O Si O O O O O O O Si Si O O Si Si O Si O O O O O O O Hf O O O O O O Hf Hf Hf Hf Hf Hf Hf O O Hf Hf Hf Hf Hf Hf Hf Hf Hf Hf O O O O O Hf O O O Hf O O Hf O O O O O O O O O O O O O Hf O O Hf O O O O O Hf O O O O O Dy O Al O Dy O O O Al O", "tags": "0000011001100101111111111000100010000001101111100111010010010100111111102211121211121211122221211111122122122111212211122212221222112222111221121111111111", "positions_angstrom": [[9.438, 1.567, 7.592], [3.667, 6.087, 7.752], [10.252, 8.343, 5.972], [7.912, 2.169, 7.745], [0.241, 3.894, 8.874], [9.629, 9.126, 12.076], [7.349, 2.911, 17.275], [0.986, 3.529, 7.5], [6.335, 0.138, 7.507], [7.334, 5.765, 11.596], [0.636, 1.669, 11.548], [3.45, 8.221, 9.275], [4.907, 9.695, 5.615], [0.145, 1.787, 15.637], [9.073, 8.654, 8.471], [10.278, 5.592, 16.578], [5.095, 4.259, 15.01], [6.195, 3.545, 11.294], [0.154, 5.045, 11.275], [1.671, 10.247, 9.829], [8.472, 1.187, 14.2], [6.364, 6.868, 10.898], [7.859, 5.164, 15.195], [0.633, 4.862, 13.944], [9.878, 4.806, 9.858], [6.342, 1.71, 7.862], [2.511, 9.424, 8.685], [1.383, 8.343, 6.175], [8.143, 9.202, 12.862], [2.467, 2.821, 7.623], [5.47, 8.047, 7.555], [5.261, 2.635, 7.046], [5.571, 2.761, 15.319], [9.355, 0.16, 6.812], [1.267, 4.969, 6.826], [10.402, 2.577, 6.736], [9.43, 6.233, 9.212], [3.481, 10.419, 6.027], [10.253, 1.352, 8.986], [9.712, 7.811, 11.133], [5.272, 6.436, 9.781], [2.72, 5.62, 6.505], [1.327, 5.131, 12.383], [8.511, 3.986, 10.094], [5.762, 1.779, 9.438], [2.61, 2.04, 14.166], [0.992, 5.251, 15.51], [7.583, 8.795, 6.227], [6.082, 9.27, 6.692], [3.331, 2.938, 12.971], [4.782, 9.496, 15.018], [8.915, 7.661, 9.718], [2.229, 6.995, 5.742], [9.621, 10.283, 10.951], [9.071, 9.065, 6.883], [2.196, 9.582, 5.457], [4.198, 2.107, 11.868], [1.453, 8.596, 7.781], [3.56, 4.339, 5.839], [7.349, 7.856, 10.084], [3.37, 10.364, 7.667], [6.383, 5.152, 14.462], [4.518, 7.212, 8.564], [3.714, 2.834, 6.526], [6.583, 0.979, 11.835], [8.54, 3.586, 12.647], [5.664, 2.038, 11.059], [7.663, 4.162, 11.469], [1.86, 6.636, 15.574], [0.362, 0.679, 10.332], [2.15, 3.752, 12.2], [3.457, 1.497, 5.596], [0.306, 9.754, 20.517], [3.811, 1.98, 20.725], [3.669, 2.612, 17.209], [1.58, 3.96, 16.317], [5.553, 8.511, 18.775], [7.31, 0.508, 22.106], [5.509, 3.271, 18.864], [7.305, 9.754, 20.519], [9.08, 5.917, 18.777], [9.281, 0.496, 17.797], [2.102, 5.856, 18.272], [5.557, 6.915, 22.536], [7.366, 4.483, 18.491], [3.809, 0.506, 22.104], [0.351, 4.57, 18.459], [7.311, 9.885, 18.288], [6.872, 7.815, 13.797], [2.058, 8.345, 21.001], [9.058, 3.098, 21.021], [9.056, 4.472, 22.49], [2.059, 1.658, 22.541], [5.542, 7.084, 17.215], [5.558, 8.345, 21.001], [8.658, 1.8, 16.136], [2.08, 1.95, 16.093], [5.595, 1.876, 17.17], [9.068, 7.19, 17.31], [3.736, 4.386, 18.309], [3.831, 9.743, 18.294], [7.307, 5.765, 22.116], [3.807, 5.765, 22.115], [5.502, 0.474, 18.674], [9.057, 6.914, 22.536], [5.556, 9.719, 22.468], [3.678, 7.994, 17.142], [2.056, 4.472, 22.49], [5.559, 3.097, 21.022], [0.254, 9.18, 13.188], [8.711, 3.814, 15.291], [2.069, 8.629, 18.899], [0.307, 5.764, 22.114], [4.552, 5.105, 16.351], [3.806, 4.505, 20.536], [0.309, 0.508, 22.104], [7.092, 0.508, 16.604], [0.37, 8.25, 17.075], [1.952, 3.385, 18.941], [0.307, 4.506, 20.535], [5.557, 4.473, 22.49], [7.308, 4.507, 20.535], [4.067, 4.174, 13.77], [0.308, 1.983, 20.726], [9.061, 9.717, 22.469], [2.056, 6.914, 22.535], [1.975, 0.36, 17.549], [3.808, 7.228, 20.719], [0.307, 7.228, 20.718], [9.058, 8.344, 21.001], [5.528, 5.729, 18.631], [9.219, 3.399, 18.87], [2.06, 3.097, 21.021], [9.059, 1.657, 22.543], [7.307, 7.228, 20.718], [7.31, 1.983, 20.727], [7.332, 8.242, 17.031], [4.515, 10.43, 16.347], [0.335, 9.866, 18.374], [5.561, 1.657, 22.543], [2.059, 9.72, 22.47], [3.457, 9.427, 14.173], [9.053, 8.646, 18.866], [3.803, 9.753, 20.516], [10.194, 2.484, 13.308], [5.388, 7.899, 15.215], [2.007, 7.38, 17.374], [6.138, 9.876, 14.16], [1.929, 8.062, 13.781], [7.435, 5.69, 16.761], [8.375, 6.649, 14.656], [5.758, 7.57, 12.229], [7.307, 0.329, 13.225], [2.114, 6.489, 12.415]]}, "structure_after_r2SCAN": {"cell_angstrom": [10.5, 10.5, 28.0], "elements": "Si O O O O Si O Si O O O O O O O O Si O O O O Si Si O Si Si Si Si O O O O O O O O O Si O O O Si Si O O O Si O Si Si Si Si O O Si O O O O O O O Si Si O O Si Si O Si O O O O O O O Hf O O O O O O Hf Hf Hf Hf Hf Hf Hf O O Hf Hf Hf Hf Hf Hf Hf Hf Hf Hf O O O O O Hf O O O Hf O O Hf O O O O O O O O O O O O O Hf O O Hf O O O O O Hf O O O O O Dy O Al O Dy O O O Al O", "tags": "0000011001100101111111111000100010000001101111100111010010010100111111102211121211121211122221211111122122122111212211122212221222112222111221121111111111", "positions_angstrom": [[9.438, 1.567, 7.592], [3.667, 6.087, 7.752], [10.252, 8.343, 5.972], [7.912, 2.169, 7.745], [0.241, 3.894, 8.874], [9.914, 9.046, 12.052], [7.591, 2.703, 16.908], [0.986, 3.529, 7.5], [6.335, 0.138, 7.507], [7.304, 5.926, 11.666], [0.71, 1.859, 11.431], [3.45, 8.221, 9.275], [4.907, 9.695, 5.615], [0.468, 1.558, 15.385], [9.073, 8.654, 8.471], [10.704, 5.426, 16.179], [5.372, 4.067, 14.705], [6.424, 3.479, 11.491], [0.399, 5.106, 11.167], [1.735, 10.303, 9.818], [8.76, 1.163, 13.962], [6.338, 6.986, 10.844], [8.262, 4.84, 14.598], [1.079, 4.693, 13.628], [9.97, 4.85, 9.874], [6.342, 1.71, 7.862], [2.511, 9.424, 8.685], [1.383, 8.343, 6.175], [8.443, 9.07, 12.819], [2.467, 2.821, 7.623], [5.47, 8.047, 7.555], [5.261, 2.635, 7.046], [5.835, 2.553, 14.951], [9.355, 0.16, 6.812], [1.267, 4.969, 6.826], [10.402, 2.577, 6.736], [9.43, 6.233, 9.212], [3.481, 10.419, 6.027], [10.253, 1.352, 8.986], [9.873, 7.798, 11.036], [5.31, 6.43, 9.746], [2.72, 5.62, 6.505], [1.722, 5.068, 12.07], [8.663, 4.031, 10.361], [5.885, 1.858, 9.433], [2.682, 1.981, 13.783], [1.443, 5.053, 15.187], [7.583, 8.795, 6.227], [6.082, 9.27, 6.692], [3.528, 2.857, 12.683], [5.05, 9.355, 14.686], [8.966, 7.673, 9.705], [2.229, 6.995, 5.742], [9.842, 10.303, 11.058], [9.071, 9.065, 6.883], [2.196, 9.582, 5.457], [4.452, 1.925, 11.747], [1.453, 8.596, 7.781], [3.56, 4.339, 5.839], [7.408, 7.887, 10.064], [3.37, 10.364, 7.667], [6.632, 4.979, 14.155], [4.518, 7.212, 8.564], [3.714, 2.834, 6.526], [6.922, 0.912, 11.686], [8.682, 4.142, 12.945], [5.933, 1.984, 11.046], [7.747, 4.35, 11.643], [2.337, 6.405, 15.24], [0.454, 0.753, 10.316], [2.566, 3.746, 11.728], [3.457, 1.497, 5.596], [0.631, 9.475, 20.091], [4.136, 1.701, 20.299], [3.973, 2.366, 16.826], [1.928, 3.723, 15.982], [5.915, 8.256, 18.363], [7.634, 0.229, 21.68], [5.787, 3.029, 18.47], [7.63, 9.474, 20.092], [9.395, 5.645, 18.31], [9.584, 0.237, 17.523], [2.425, 5.608, 17.914], [5.882, 6.635, 22.11], [7.687, 4.308, 18.051], [4.134, 0.227, 21.678], [0.661, 4.302, 18.021], [7.625, 9.603, 17.89], [7.142, 7.63, 13.568], [2.382, 8.066, 20.575], [9.383, 2.819, 20.595], [9.381, 4.193, 22.064], [2.384, 1.379, 22.115], [5.884, 6.822, 16.813], [5.883, 8.065, 20.575], [9.001, 1.598, 15.989], [2.402, 1.691, 15.744], [5.887, 1.634, 16.823], [9.373, 6.915, 16.802], [4.03, 4.134, 17.934], [4.149, 9.498, 17.925], [7.632, 5.485, 21.69], [4.132, 5.486, 21.689], [5.828, 0.225, 18.323], [9.382, 6.634, 22.11], [5.881, 9.44, 22.042], [4.011, 7.758, 16.809], [2.38, 4.193, 22.064], [5.884, 2.817, 20.596], [0.571, 8.989, 13.117], [9.191, 3.587, 15.167], [2.367, 8.353, 18.502], [0.632, 5.485, 21.688], [4.845, 4.893, 16.049], [4.131, 4.225, 20.11], [0.634, 0.229, 21.678], [7.429, 0.294, 16.266], [0.715, 8.005, 16.629], [2.263, 3.107, 18.527], [0.632, 4.227, 20.108], [5.882, 4.194, 22.064], [7.633, 4.227, 20.109], [4.246, 4.052, 13.549], [0.633, 1.704, 20.3], [9.386, 9.438, 22.043], [2.381, 6.635, 22.108], [2.297, 0.088, 17.188], [4.133, 6.949, 20.293], [0.632, 6.948, 20.292], [9.383, 8.064, 20.575], [5.92, 5.512, 18.266], [9.571, 3.093, 18.39], [2.385, 2.818, 20.595], [9.384, 1.377, 22.117], [7.632, 6.948, 20.292], [7.635, 1.703, 20.301], [7.641, 8.024, 16.529], [4.818, 10.242, 16.04], [0.651, 9.571, 17.963], [5.886, 1.378, 22.117], [2.384, 9.44, 22.043], [3.711, 9.44, 13.866], [9.365, 8.34, 18.418], [4.128, 9.474, 20.09], [10.41, 2.536, 13.305], [5.572, 7.738, 14.859], [2.347, 7.135, 17.023], [6.432, 9.751, 13.94], [2.318, 7.918, 13.555], [7.763, 5.438, 16.302], [8.717, 6.454, 14.325], [5.768, 7.754, 12.126], [7.617, 0.205, 13.069], [2.499, 6.431, 12.1]]}, "notes_on_the_results": {"known_limit": "Where our DFT code holds a lanthanide's 4f shell in the core, it uses pslibrary's PAW files with an added f projector. That projector was set by agreement with VASP, so a repeat in VASP isn't wholly independent. "}, "run_times": ["melt and quench of 2 cells with the learned potential PET-MAD, 64 runs (154 atoms): 1,965 to 4,939 s each on 4 vCPUs (AMD EPYC, Intel Xeon).", "r²SCAN relaxation in our DFT code, 126 runs (154 atoms): 100 to 594 s each on 16 vCPUs (AMD EPYC, Intel Xeon).", "HSE06 single point in our DFT code, 4 runs (154 atoms): 413 to 609 s each on 16 vCPUs (AMD EPYC)."]}